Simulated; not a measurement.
{"formula": "Ga2Ge2O7", "space_group": "C2/m", "property": "phonon spectrum", "method": {"name": "harmonic phonons by finite displacements in r²SCAN", "program": "Our DFT code for the forces and phonopy 4.13 for the interpolation, with our own scripts for the force constants and sums", "known_error": "In our tests of r²SCAN, 11 of 136 crystals with a measured structure had an imaginary mode, and in 7 crystals whose lowest mode was at 20i to 73i cm⁻¹, VASP's lay within 9 cm⁻¹ of it."}, "notes": ["The force constants are from frozen waves at 9 distinct wavevectors, on a superlattice that is at least 12 Å across.", "The LO–TO splitting is from Born charges and ε∞ found by perturbation theory in our DFT code with r²SCAN.", "The optical frequencies at Γ are without the shift of the longitudinal modes.", "The zone's boundary is listed only where a wave doubles the cell.", "The dispersion's lines are in the reciprocal axes of the conventional cell, and run from Γ up to the wave that doubles the primitive cell. A point with * is interpolated, which is least sure for the lowest branches, and can make a real mode imaginary. At ζ = 0 the longitudinal modes have their shift for that direction.", "A negative frequency is an imaginary one.", "Wavevectors q are in the reciprocal axes of the conventional cell. After ≡ comes the shortest equivalent one.", "The remaining notes are on the crystal's structure and ground state.", "The gap in r²SCAN is typically 20 to 30% too narrow, by our tests."], "caution": "Some of these results are doubtful; see the notes after them.", "values": {"has_imaginary_modes": true, "most_imaginary_frequency_cm-1": -70, "most_imaginary_at": "q = (1, 0, 1/2) ≡ (0, 1, 1/2)", "highest_frequency_cm-1": 1134, "optical_frequencies_at_gamma_cm-1": [-69, 12, 125, 146, 156, 206, 207, 237, 246, 264, 282, 291, 311, 315, 365, 370, 387, 392, 399, 444, 528, 540, 553, 649, 754, 754, 763, 865, 875, 1087], "highest_longitudinal_frequency_at_gamma_cm-1": 1133, "frequencies_at_zone_boundary_cm-1": {"q = (1, 0, 1/2) ≡ (0, 1, 1/2)": [-70, -22, 94, 127, 140, 160, 165, 167, 184, 195, 223, 243, 275, 291, 316, 316, 321, 383, 385, 389, 416, 441, 495, 513, 532, 571, 677, 711, 737, 790, 881, 888, 1090], "q = (1/2, 1/2, 0)": [-68, 26, 85, 103, 111, 147, 164, 165, 191, 201, 247, 263, 266, 279, 302, 310, 343, 350, 366, 372, 393, 420, 512, 519, 528, 592, 677, 730, 773, 803, 870, 872, 1113], "q = (1, 0, 0) ≡ (0, 1, 0)": [-67, 89, 107, 113, 130, 135, 163, 191, 199, 222, 224, 245, 268, 292, 308, 318, 321, 331, 372, 378, 421, 462, 472, 486, 560, 567, 672, 734, 756, 826, 853, 896, 1093], "q = (1/2, 1/2, 1/2)": [-62, 9, 94, 127, 138, 155, 168, 176, 181, 218, 230, 240, 277, 291, 300, 312, 337, 347, 369, 392, 420, 436, 512, 520, 548, 552, 653, 722, 752, 803, 873, 881, 1103], "q = (0, 0, 1/2)": [-43, -36, 96, 98, 112, 119, 157, 171, 204, 244, 245, 260, 265, 282, 302, 322, 339, 350, 372, 375, 385, 401, 473, 528, 540, 554, 685, 748, 780, 796, 865, 885, 1094]}, "dispersion_cm-1": {"(ζ, 0, 0)": {"ζ = 0": [0, 0, 0, 12, 50, 125, 147, 156, 206, 207, 237, 259, 282, 286, 291, 311, 315, 365, 387, 387, 392, 399, 528, 540, 553, 574, 704, 754, 756, 763, 865, 875, 1124], "ζ = 1/2*": [-57, 53, 62, 118, 118, 141, 151, 174, 178, 205, 232, 247, 287, 299, 302, 319, 342, 344, 355, 374, 399, 412, 511, 523, 561, 570, 682, 742, 748, 800, 865, 879, 1116], "ζ = 1": [-67, 89, 107, 113, 130, 135, 163, 191, 199, 222, 224, 245, 268, 292, 308, 318, 321, 331, 372, 378, 421, 462, 472, 486, 560, 567, 672, 734, 756, 826, 853, 896, 1093]}, "(0, ζ, 0)": {"ζ = 0": [-69, 0, 0, 0, 55, 125, 146, 156, 206, 207, 246, 264, 265, 290, 291, 311, 315, 365, 370, 387, 399, 443, 444, 528, 540, 595, 649, 754, 763, 855, 865, 875, 1087], "ζ = 1/2*": [-68, 65, 73, 80, 121, 138, 156, 166, 197, 223, 246, 249, 252, 266, 295, 326, 327, 355, 374, 388, 395, 452, 456, 513, 545, 585, 658, 748, 761, 837, 858, 889, 1090], "ζ = 1": [-67, 89, 107, 113, 130, 135, 163, 191, 199, 222, 224, 245, 268, 292, 308, 318, 321, 331, 372, 378, 421, 462, 472, 486, 560, 567, 672, 734, 756, 826, 853, 896, 1093]}, "(0, 0, ζ)": {"ζ = 0": [-68, 0, 0, 0, 12, 125, 155, 156, 206, 207, 237, 261, 282, 291, 311, 315, 344, 365, 381, 387, 392, 399, 449, 528, 540, 553, 717, 754, 763, 822, 865, 875, 1093], "ζ = 1/4*": [-60, -27, 59, 60, 121, 121, 146, 158, 198, 227, 240, 255, 281, 283, 297, 336, 341, 355, 372, 380, 395, 398, 461, 533, 534, 555, 701, 751, 770, 810, 865, 880, 1093], "ζ = 1/2": [-43, -36, 96, 98, 112, 119, 157, 171, 204, 244, 245, 260, 265, 282, 302, 322, 339, 350, 372, 375, 385, 401, 473, 528, 540, 554, 685, 748, 780, 796, 865, 885, 1094]}}, "density_of_states": {"bin_width_cm-1": 100, "percent_of_modes": [6, 17, 17, 17, 7, 10, 3, 7, 8, 0, 1, 2], "percent_imaginary": 3.5}, "mean_frequency_cm-1": null, "zero_point_energy_meV_per_atom": null, "vibrational_entropy_J_per_K_mol_atoms": null, "isochoric_heat_capacity_J_per_K_mol_atoms": null}, "structure": {"cell": {"a": 6.114, "b": 8.454, "c": 4.888, "beta": 101.78}, "sites": [["Ga", "4g", 0, 0.309, 0], ["Ge", "4i", 0.2488, 0, 0.3944], ["O", "2c", 0, 0, 0.5], ["O", "4i", 0.4291, 0, 0.7354], ["O", "8j", 0.2362, 0.1771, 0.2017]], "relaxed_in": "r²SCAN", "starting_structure": "a calculated one from the Open Quantum Materials Database"}, "ground_state": {"method": "r²SCAN", "program": "our DFT code", "energy_above_hull_meV_per_atom": 82, "magnetic_order": "none"}, "notes_on_the_results": {"notes": ["There are imaginary modes at 9 of the 9 wavevectors that were calculated. The lowest calculated mode is 70i cm⁻¹ at q = (1, 0, 1/2) ≡ (0, 1, 1/2). It has 69% of its kinetic energy on O and 28% on Ge. O moves furthest. So the crystal would distort at 0 K, unless zero-point motion prevents it. Heat can make such a structure stable, which harmonic phonons can't show.", "The sums over the modes don't count as values, since they need every mode to be real. With every imaginary mode, which is 3.5% of all, taken as a real one of the same size, the sums over the zone give a mean frequency of 399 cm⁻¹, a zero-point energy of 74.1 meV per atom, and at 298 K an entropy of 19.9 and a heat capacity of 18.1 J/(K·mol of atoms). The lowest gap in the spectrum runs from 605 to 649 cm⁻¹.", "The remaining notes are on the crystal's structure and ground state.", "Another structure of this formula, one built by analogy in space group C2/c, lies 47 meV per atom below the crystal."]}, "run_times": {"this_property": ["Our DFT code, r²SCAN single point, 23 runs (11 atoms, 192 k-points): 8 to 28 s each on 4 vCPUs, summing to 5.1 min.", "Our DFT code, r²SCAN single point, 104 runs: from 7 s (22 atoms, 96 k-points) to 49 s (44 atoms, 48 k-points) on 16 vCPUs, summing to 40 min.", "Our DFT code, r²SCAN DFPT permittivity and Born charges with their ground state (11 atoms, 80 k-points, further k-points of its own for the field's response): 11 s on 16 vCPUs (AMD EPYC).", "phonopy, phonon spectrum and thermal properties from given force constants (11 atoms): 12 s on 4 vCPUs (Intel Xeon).", "phonopy, phonon density of states from given force constants (11 atoms): 6 s on 4 vCPUs (Intel Xeon).", "phonopy, phonon dispersion from given force constants (11 atoms): 2 s on 4 vCPUs (Intel Xeon).", "Together these used 11 vCPU-hours."]}}